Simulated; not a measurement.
{"step": "IrCp(CO)2* + H* → Ir(CO)2* + CpH*", "covered_by": "H*, 10 in the cell, or 5.5 a nm²", "abbreviations": {"CpH": "cyclopentadiene, C5H6", "Cp": "cyclopentadienyl, C5H5"}, "face": "Ir(211)", "about": "Part of a network of reactions for the thermal atomic layer deposition of Ir on itself. The slab was cut from the crystal at rev-vdW-DF2's lattice (a = 3.859 Å), and is 8.5 Å thick, with its lowest 50% of atoms held. It has (111) terraces three atoms wide, between (100) steps. In rev-vdW-DF2's tests of this slab with Cl, CO and an adatom, a finer k-mesh than the energies' moved an energy of adsorption by up to 0.008 eV (0.4%), a wider cell (where the site was the same) by 0.009 eV (0.5%), and more held layers by 0.02 eV (1.2%), where the percentages are of those energies' mean size.", "method": "Plane-wave PAW DFT in our DFT code. rev-vdW-DF2 made the structures and vibrations, from starts that learned potentials proposed, and r²SCAN+rVV10, optB88-vdW and RPBE are single points on those structures. optB88-vdW is close kin to rev-vdW-DF2, so their agreement shows little. RPBE has no dispersion, so it binds large fragments too weakly, to the slab and to each other. A star marks what is adsorbed. Energies are electronic, with no zero-point energy unless they say so. PET-MAD ran with D3 dispersion. The slab is Ir120, with its lowest 60 atoms held, in a cell of 1.82 nm² by 25 Å, with a dipole correction. Its k-mesh is 2×2 shifted for structures and 2×2 shifted for energies, which are extrapolated from a Gaussian smearing of 0.2 eV. Each energy had a search for lower electronic states. rev-vdW-DF2's also tested for a magnet, and the other methods have spin only where it found one. In a bond or a structure the slab's atoms are marked (s) and the layer's (l), and z is from the slab's highest atom under the layer alone. Atoms count as bonded within 1.22 times the sum of their covalent radii plus 0.1 Å, and hollows of different stacking aren't told apart. Wavenumbers are with the slab held still, so by the reduced mass the stretch of a bond to one of its atoms is too low, by up to about half where that atom is much the lighter. The layer is held still too, so the stretch of a heavy atom's bond to one of its light atoms can be several times too low. The layer's copies are spectators, and whatever the equation names is added to them. Every structure has that same count, which stay whole on the slab but are arranged anew, and its energy is taken against the layer alone, as its own search arranged it, which needn't be the lowest way. What is added can squeeze the spectators into the rest of a small cell, which can cost more than on a wide face at this coverage. Only a metal atom that is added, bare or in a complex, may bond to spectators, and not if one of its ligands is their like. Any other bond to one counts as another species, and so as another step. Whether such a layer would form, or last at a process's temperature, isn't tested here. Each reactant and product is at its lowest found, in a cell of its own with the whole layer. But IrCp(CO)2* was sought by landing the free molecule, so a lower form may lie behind a barrier. A path may pass through such a form, and the values still count from the given one.", "the_layer_alone_in_rev-vdW-DF2": {"copies_by_their_bonds": {"H to 2 Ir": 10}}, "search": "The learned potential PET-MAD began 64 scans, tried tops in 272 further arrangements of the spectators, and refined the lowest. DFT tried 4 of its lowest paths, and a lower one may exist. Moves between sites, of the spectators too, are taken to be faster than the step.", "known_errors": ["Against 15 barriers of small molecules on Ru, Rh, Ir and NiAl, derived from measurements (three are those of functionals that match molecular beams, one of them RPBE), the mean absolute error was 0.41 eV (46% of the mean size) in rev-vdW-DF2, 0.50 (55%) in r²SCAN+rVV10, 0.35 (39%) in optB88-vdW and 0.16 (18%) in RPBE. On average rev-vdW-DF2 put the 7 from the gas 0.56 eV (77%) too low, the 5 splittings on the surface 0.29 eV (31%) too low and the 3 recombinations 0.28 eV (22%) too high. In rev-vdW-DF2, 29 differences between them of over 0.2 eV (0.87 on average) were 58% off, and 86% had the right sign. So rev-vdW-DF2 missed our pass mark (0.2 eV and 25%, with differences under 50% off and 85% right in sign). RPBE met it. Trends between faces are barely tested. No measured case had a halogen, a precursor or a large ligand, or was on Mo or a silicide.", "In all 26 whole reactions that were checked against tabulated enthalpies (of metal halides, carbonyls and RuO₄), all four methods put the way from the gaseous precursor to the film too far uphill, by a mean 1.6 to 1.9 eV a molecule (47% to 57% of the mean size). Their spread doesn't show this error, and how it's shared among the steps is unknown.", "That check is of clean faces. Among spectators only two values were checked, water's binding among O on Ru and CO's barrier to burning among O on Rh (with 0.44 of a layer, against the measured 0.5), and the mean absolute error was 0.18 eV (20% of the mean size) in rev-vdW-DF2, 0.33 (37%) in r²SCAN+rVV10, 0.18 (21%) in optB88-vdW and 0.27 (30%) in RPBE. These are too few for a pass.", "A lower arrangement may exist. A fragment that is no step's reactant has seldom had such a start.", "Of 161 random states and tops on covered faces, a search twice as long from another seed found one lower by over 0.1 eV for 29 (18%), by 1.12 eV at most, and only a higher one for 25. It found one for 1 of the 2 that had none.", "In 14 random cases with no spin in the narrower cells, VASP's r²SCAN+rVV10 gave the saddles' heights over their two ends within 0.008 eV of this program's on average (1.0% of their mean size), and 0.04 eV at worst."], "outcome": "On the lowest proposed path DFT couldn't converge this step's saddle, so the barrier is only an estimate, which may be too high or too low. The top is no stationary point: DFT relaxed it with its reacting coordinates held where PET-MAD's path was highest, and with springs on any other bond within the adsorbate that was about to part. Its distances from the slab were held too, as a first relaxation slid away from that point or was otherwise unsound. ", "top_above_the_reactants_eV": {"clean": {"rev-vdW-DF2": 0.99, "r²SCAN+rVV10": 1.15, "optB88-vdW": 0.9, "RPBE": 0.76}}, "in_rev-vdW-DF2": {"apart": {"IrCp(CO)2*": "Ir to 5 Ir; C to 1 Ir (×5)", "H*": "H to 2 Ir"}, "at_the_top": {"bonds_to_the_slab_Å": {"Ir1–Ir(s)": [2.62, 2.65, 2.69, 2.69, 2.71], "C4–Ir(s)": [2.09], "C6–Ir(s)": [2.15], "C12–Ir(s)": [2.02], "C14–Ir(s)": [2.09], "H16–Ir(s)": [1.81]}, "own_bonds_Å": {"C2–C4": 1.5, "C4–C6": 1.5, "Ir1–C8": 2.24, "C6–C8": 1.5, "C2–C10": 1.42, "C8–C10": 1.43, "Ir1–C12": 2.05, "C12–O13": 1.18, "Ir1–C14": 2.0, "C14–O15": 1.18}, "bader_charge_e": -0.22, "bader_charges_e": {"Ir1": 0.28, "C2": -0.07, "C4": -0.11, "C6": -0.1, "C8": -0.09, "C10": -0.03, "C12": 0.8, "O13": -1.07, "C14": 0.82, "O15": -1.08}, "work_function_eV": {"the_layer_alone": 5.71, "with_it": 5.34}, "wavenumbers_cm-1": "883i 51 58 82 99 122 130 139 168 196 212 240 319 350 378 393 398 417 428 457 529 584 703 738 775 810 830 856 865 906 914 936 1000 1030 1059 1155 1193 1218 1268 1337 1382 1788 1823 2943 3011 3052 3061 3108", "to_the_nearest_spectators_Å": ["O15–H(l) 2.91", "H3–H(l) 2.93", "C12–H(l) 3.12"], "structure_Å": "Ir1 0.00 0.00 0.77; C2 -0.73 3.50 1.86; H3 -0.41 4.52 2.07; C4 -2.18 3.12 1.86; H5 -2.83 3.72 2.52; C6 -2.19 1.63 2.06; H7 -3.04 1.20 2.61; C8 -0.81 1.23 2.46; H9 -0.65 0.54 3.30; C10 0.02 2.39 2.31; H11 1.08 2.42 2.56; C12 -0.79 -1.61 1.76; O13 -0.70 -2.11 2.83; C14 1.86 0.05 1.51; O15 2.45 0.02 2.54; H16 -0.44 3.64 0.47; Ir(s) -0.13 1.31 -1.49; Ir(s) 0.43 -1.40 -1.48; Ir(s) 2.29 0.36 -0.50; Ir(s) -2.44 0.87 0.06; Ir(s) -1.83 -1.87 0.05; Ir(s) -3.01 3.47 -0.03; Ir(s) -0.65 3.93 -1.31; H(l) 4.84 0.88 1.12; H(l) -1.77 6.41 0.29; H(l) 0.41 -4.09 0.28"}}, "notes": ["Some of the clean face's values are from a cell of another width."], "doubts": ["Some of these results are doubtful; see the notes after them."], "notes_on_the_results": {"doubts": ["IrCp(CO)2* has a ring that lies on the surface, and holds its Ir by only one carbon, so it's well on the way to splitting.", "IrCp(CO)2* on the clean face has a ring that lies on the slab, and holds its Ir by only one carbon, so it's well on the way to splitting.", "IrCp(CO)2* on the clean face has a pose 0.35 eV lower in rev-vdW-DF2 that counts as broken, though its Ir–C distance is only 2.79 Å, so its energy depends on where a bond is taken to end.", "In rev-vdW-DF2 3 of 5 starts of IrCp(CO)2* on the clean face didn't stay as they were. The lowest of those became Ir(CO)2* + (Cp)*, 0.52 eV below the given state, which may be short-lived.", "On PET-MAD 21 of 112 starts of IrCp(CO)2* on the clean face broke up, so it may split as it lands. Its state is only the lowest that stayed whole.", "On the clean face, the new bond has already formed in the minimum before the top. DFT didn't follow the way there, so the barrier may be too low."]}, "run_times": ["a search for a fragment's layers with the learned potential PET-MAD (163 atoms): 3,599 s on 16 vCPUs (AMD EPYC).", "anneals by molecular dynamics, and relaxations with a learned potential, and not DFT (130 atoms): 64 s on one shared H100.", "relaxations with a learned potential, and not DFT (130 atoms): 1 s on one shared H100.", "rev-vdW-DF2 relaxation of a slab in our DFT code, 4 runs (130 atoms): 131 to 173 s each on 16 vCPUs (AMD EPYC).", "rev-vdW-DF2 single point on a slab in our DFT code, with a search for lower electronic states, 4 runs (130 to 146 atoms): 121 to 673 s each on 16 vCPUs (AMD EPYC, Intel Xeon).", "a search for a fragment's poses with the learned potential PET-MAD (135 atoms): 1,987 s on 16 vCPUs (AMD EPYC).", "a search for a step's saddles with the learned potential PET-MAD, 2 runs (136 to 146 atoms): 9,000 to 10,504 s each on 16 vCPUs (Intel Xeon).", "a search for a fragment's poses among spectators with the learned potential PET-MAD (145 atoms): 1,414 s on 16 vCPUs (AMD EPYC).", "rev-vdW-DF2 search for a saddle and its ends in our DFT code, with the learned potential PET-MAD choosing the steps (146 atoms): 7,142 s on 16 vCPUs (AMD EPYC).", "r²SCAN+rVV10 single point on a slab in our DFT code, with a search for lower electronic states, 2 runs (130 to 146 atoms): 357 to 549 s each on 16 vCPUs (Intel Xeon).", "optB88-vdW single point on a slab in our DFT code, with a search for lower electronic states, 2 runs (130 to 146 atoms): 171 to 287 s each on 16 vCPUs (Intel Xeon).", "RPBE single point on a slab in our DFT code, with a search for lower electronic states, 2 runs (130 to 146 atoms): 70 to 76 s each on 16 vCPUs (AMD EPYC).", "rev-vdW-DF2 relaxation of a held top in our DFT code, with the learned potential PET-MAD choosing the steps (146 atoms): 604 s on 16 vCPUs (Intel Xeon).", "rev-vdW-DF2 force constants of an adsorbate by finite differences in our DFT code, 3 runs (146 atoms): 1,285 to 1,944 s each on 16 vCPUs (AMD EPYC, Intel Xeon)."]}